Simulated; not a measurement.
{"material": "amorphous SiO₂/largely crystalline HfO₂ with an oxide layer of 50% Dy and 50% V", "family": "dipole layers between amorphous silica and largely crystalline hafnia", "design": {"dopant": "Dy", "codopant": "V", "share": 50}, "added_cations_1e14_per_cm2": {"Dy": 3.63, "V": 3.63}, "method": "Learned potentials made this structure. NEP89 quenched the two films, and PET-MAD relaxed them, and then, with every mass set to 25 u, melted the middle of the stack at 5000 K, held it at 3200 K for 4.5 ps, cooled it to 1400 K in 9 ps and then to 100 K, and relaxed it. r²SCAN in our DFT code at 500 eV (PAW, Γ point, dipole correction) then relaxed it for up to 12 steps, towards 0.12 eV/Å. Atoms tagged 0 stayed where the potentials put them, and those tagged 2 moved as one body. The undoped stacks' and crystalline oxides' values were calculated beforehand in our DFT code, with the same PAW files. A threshold shift is the vacuum step of a blank, which is the same stack with a layer of HfO₂, less this stack's. The learned potential is poor for open 4f shells, so it melted Y in place of Dy, and only the DFT relaxation tells the two apart. There Dy is trivalent, with its 4f electrons held in the core, so their levels are left out of the gap.", "check_against_measurements": "This method missed its check: for six elements, differences between mean shifts were 0.32 V off, where 0.25 was allowed and predicting no change gives 0.44. That supports a large change's direction, and not its size. The other quantities are unchecked. Measured with Dy alone, in other stacks: about −0.25 V from a 1 nm cap, of which an unknown share reached the interface (Van Elshocht et al., Journal of Vacuum Science and Technology B 27, 209, 2009). No measured shift was compared for V.", "limits": "There is no silicon channel, gate metal or fixed charge, and the layer was put at the interface by hand. The potentials have no explicit long-range electrostatics. PET-MAD's energies favour large dipoles more than r²SCAN's do, so it probably exaggerates differences between layers. The slab's free faces can set its gap. The melt's height is fixed by an assumed volume for each oxide, which the added thickness mostly repeats.", "note": "This is one small glass. Its step scatters from glass to glass by 0.6 to 1.2 V, depending on the layer, so only the mean of many is a prediction. A state's shares are as our DFT code divides it among the atoms, and another division would give other shares.", "caution": "Some of these results are doubtful; see the notes after them.", "zero_of_the_shifts": "The blank only adds HfO₂ to HfO₂, which should shift nothing, yet its vacuum step lies 0.26 ± 0.05 V from that of the stack with no layer, for an unknown cause. So the zero of these shifts is unsure by about that much, and those from the blank were mostly more negative than the measured ones.", "threshold_shift_of_all_cells_V": {"mean": -0.297, "standard_error": 0.083, "cells": 126, "mean_from_the_stack_with_no_layer": -0.037}, "r2SCAN": {"vacuum_step_hafnia_less_silica_eV": -1.203, "slab_gap_eV": 1.576, "highest_filled_state_shares": {"O": 0.94, "Si": 0.01, "Hf": 0.05, "Dy": 0.0, "V": 0.0}, "lowest_empty_state_shares": {"O": 0.29, "Si": 0.0, "Hf": 0.02, "Dy": 0.0, "V": 0.69}, "threshold_shift_V": -0.622, "largest_force_left_eV_per_angstrom": 0.078, "dopants": {"Dy": {"effective_coordination_number": 5.7, "oxygen_bond_angstrom": 2.287, "share_of_its_oxygens_on_Si": 0.53, "share_of_its_oxygens_on_Hf": 0.47}, "V": {"effective_coordination_number": 3.94, "oxygen_bond_angstrom": 1.723, "share_of_its_oxygens_on_Si": 0.07, "share_of_its_oxygens_on_Hf": 0.73}}, "Si_O_Si_bridges": 42, "oxygens_on_one_Si": 12, "O_O_bonds": 0}, "structure_from_the_learned_potentials": {"cell_angstrom": [10.5, 10.5, 30.0], "elements": "O Si O O O O O O Si Si O O O Si O O O Si O O Si O O O Si Si O Si Si Si Si O O O O O O Si Si O Si O Si O O O O O Si Si O O O Si O O O Si O O Si O Si O O Si Si O O O O O Hf O O O Hf O O O O O O O O O Hf O Hf O O O O O O O Hf O O O O O Hf O Hf O O O Hf O Hf Hf Hf O O O Hf O Hf Hf O O O Hf Hf O Hf O Hf O O Hf O O O Hf O Hf Hf Hf O Hf O O O O O Dy O O V O O O O O Dy Dy O O O O Dy V O V V O", "tags": "110000110001111101010001101100011000100010010101110001001001010101101000212111222211222212122122111221111212222212121111211221222122111112122111111111111111111111111111", "positions_angstrom": [[0.309, 4.207, 12.193], [0.812, 1.071, 9.567], [7.84, 9.416, 5.946], [8.157, 5.403, 7.735], [1.144, 0.239, 6.192], [3.814, 4.537, 5.933], [6.598, 8.806, 10.511], [6.585, 0.92, 10.128], [5.002, 1.686, 6.468], [2.759, 5.348, 6.896], [5.724, 2.92, 5.722], [4.095, 1.963, 14.302], [6.752, 6.623, 12.015], [5.434, 9.547, 17.392], [9.184, 4.985, 10.214], [5.808, 4.151, 12.627], [7.448, 3.324, 9.243], [9.572, 5.226, 11.821], [1.737, 1.59, 8.314], [2.532, 0.939, 16.155], [8.158, 5.497, 6.107], [0.932, 2.723, 5.994], [3.029, 6.828, 6.314], [8.448, 4.876, 12.937], [9.688, 8.372, 12.079], [9.995, 9.21, 8.998], [9.786, 8.677, 10.494], [0.064, 2.585, 12.21], [6.322, 9.556, 6.512], [4.019, 7.942, 6.93], [8.679, 4.283, 8.785], [5.195, 5.601, 10.306], [6.8, 1.598, 13.489], [1.177, 5.092, 6.794], [6.14, 9.698, 8.13], [0.122, 8.522, 5.95], [4.164, 2.786, 16.892], [4.744, 5.787, 8.792], [5.435, 4.437, 6.177], [9.903, 0.354, 9.048], [5.49, 5.585, 11.905], [5.652, 0.36, 5.851], [0.051, 3.935, 6.572], [4.253, 6.327, 12.681], [9.838, 3.474, 7.967], [5.004, 2.885, 10.389], [8.956, 8.503, 7.986], [1.715, 10.462, 10.368], [3.942, 7.912, 12.918], [6.125, 2.371, 9.392], [4.578, 7.365, 8.366], [5.369, 8.294, 6.098], [9.338, 4.465, 5.618], [6.716, 8.23, 12.012], [8.583, 6.984, 5.707], [2.973, 9.179, 6.839], [0.396, 2.18, 10.654], [1.333, 9.26, 6.796], [5.412, 1.902, 8.013], [0.759, 1.6, 13.29], [9.041, 8.372, 6.364], [3.962, 8.856, 17.725], [1.845, 1.586, 6.695], [9.984, 6.783, 12.154], [5.596, 4.886, 7.739], [3.083, 9.971, 11.056], [5.911, 9.994, 9.672], [3.397, 1.702, 6.285], [10.488, 9.414, 13.025], [3.217, 5.222, 8.478], [0.969, 8.95, 8.353], [6.674, 5.241, 5.478], [6.507, 7.801, 24.096], [4.066, 5.694, 16.162], [10.463, 6.062, 24.469], [0.088, 4.912, 18.929], [8.156, 7.388, 17.194], [5.17, 10.465, 16.017], [2.405, 9.558, 24.516], [5.21, 9.55, 24.465], [2.724, 4.303, 22.692], [0.004, 4.314, 22.506], [0.979, 0.425, 18.5], [2.77, 4.12, 18.593], [2.406, 6.053, 24.51], [7.98, 0.804, 22.705], [6.506, 0.802, 24.092], [7.652, 9.555, 24.522], [7.771, 0.73, 19.717], [0.01, 0.805, 22.509], [5.992, 0.131, 18.444], [10.456, 2.566, 24.46], [2.729, 0.803, 22.701], [9.309, 8.069, 18.597], [5.26, 7.795, 22.507], [7.982, 7.808, 22.711], [0.338, 0.81, 20.514], [1.243, 9.486, 20.695], [6.626, 10.146, 20.733], [5.253, 4.3, 22.5], [2.4, 2.558, 24.511], [8.805, 0.522, 17.863], [4.99, 0.778, 20.377], [9.262, 10.047, 20.588], [2.64, 9.571, 19.193], [0.012, 7.819, 22.516], [1.335, 8.235, 18.335], [7.976, 4.309, 22.699], [3.844, 6.052, 22.983], [7.647, 2.555, 24.511], [9.094, 6.058, 22.995], [1.256, 4.307, 24.089], [2.199, 2.286, 18.115], [5.259, 0.797, 22.504], [8.959, 5.527, 16.788], [5.209, 6.046, 24.461], [0.113, 7.701, 20.298], [9.153, 2.293, 20.778], [8.957, 4.255, 20.095], [7.407, 3.487, 13.837], [5.205, 2.553, 24.458], [9.362, 6.13, 20.883], [6.295, 4.204, 15.499], [1.262, 7.808, 24.099], [1.256, 0.807, 24.094], [3.863, 9.622, 20.777], [3.845, 9.554, 22.988], [7.652, 6.051, 24.52], [9.089, 2.558, 22.986], [3.47, 0.922, 18.876], [10.462, 9.566, 24.48], [3.84, 2.554, 22.981], [1.525, 6.414, 20.468], [8.992, 2.339, 12.642], [3.952, 5.478, 20.74], [5.417, 4.144, 20.275], [8.987, 8.593, 16.012], [6.502, 4.302, 24.088], [10.414, 9.508, 17.186], [9.098, 9.558, 23.0], [2.73, 7.806, 22.704], [2.182, 4.577, 20.407], [4.017, 2.653, 20.892], [7.2, 4.936, 20.094], [5.549, 4.676, 18.198], [8.405, 2.427, 15.518], [8.799, 3.075, 18.182], [8.932, 0.562, 13.905], [3.199, 8.276, 14.293], [5.412, 8.7, 12.86], [4.12, 1.38, 15.825], [6.39, 8.262, 17.172], [1.127, 5.742, 16.556], [3.021, 8.446, 11.651], [8.136, 8.798, 12.61], [1.302, 2.58, 20.002], [2.643, 7.482, 16.392], [1.773, 10.311, 14.086], [0.47, 3.025, 16.919], [6.442, 2.282, 20.015], [4.332, 10.117, 10.028], [1.238, 9.016, 15.825], [5.04, 1.856, 12.24], [5.025, 4.426, 16.638], [3.348, 0.384, 12.367], [9.302, 1.985, 16.896], [10.468, 4.797, 17.23], [10.192, 0.662, 15.835]]}, "structure_after_r2SCAN": {"cell_angstrom": [10.5, 10.5, 30.0], "elements": "O Si O O O O O O Si Si O O O Si O O O Si O O Si O O O Si Si O Si Si Si Si O O O O O O Si Si O Si O Si O O O O O Si Si O O O Si O O O Si O O Si O Si O O Si Si O O O O O Hf O O O Hf O O O O O O O O O Hf O Hf O O O O O O O Hf O O O O O Hf O Hf O O O Hf O Hf Hf Hf O O O Hf O Hf Hf O O O Hf Hf O Hf O Hf O O Hf O O O Hf O Hf Hf Hf O Hf O O O O O Dy O O V O O O O O Dy Dy O O O O Dy V O V V O", "tags": "110000110001111101010001101100011000100010010101110001001001010101101000212111222211222212122122111221111212222212121111211221222122111112122111111111111111111111111111", "positions_angstrom": [[0.371, 4.268, 12.108], [0.81, 1.078, 9.544], [7.84, 9.416, 5.946], [8.157, 5.403, 7.735], [1.144, 0.239, 6.192], [3.814, 4.537, 5.933], [6.621, 8.852, 10.492], [6.592, 0.959, 10.117], [5.002, 1.686, 6.468], [2.759, 5.348, 6.896], [5.724, 2.92, 5.722], [4.13, 2.322, 14.028], [6.789, 6.651, 11.973], [5.498, 9.806, 17.026], [9.194, 5.019, 10.183], [5.86, 4.169, 12.504], [7.448, 3.324, 9.243], [9.634, 5.285, 11.767], [1.737, 1.59, 8.314], [2.605, 1.19, 15.845], [8.158, 5.497, 6.107], [0.932, 2.723, 5.994], [3.029, 6.828, 6.314], [8.521, 4.96, 12.89], [9.723, 8.398, 12.055], [9.995, 9.21, 8.998], [9.76, 8.668, 10.468], [0.062, 2.663, 12.078], [6.322, 9.556, 6.512], [4.019, 7.942, 6.93], [8.679, 4.283, 8.785], [5.224, 5.63, 10.282], [6.846, 1.59, 13.348], [1.177, 5.092, 6.794], [6.14, 9.698, 8.13], [0.122, 8.522, 5.95], [4.282, 2.984, 16.626], [4.744, 5.787, 8.792], [5.435, 4.437, 6.177], [9.903, 0.354, 9.048], [5.522, 5.618, 11.867], [5.652, 0.36, 5.851], [0.051, 3.935, 6.572], [4.292, 6.361, 12.64], [9.838, 3.474, 7.967], [4.985, 2.931, 10.323], [8.956, 8.503, 7.986], [1.71, 10.479, 10.362], [3.982, 7.951, 12.823], [6.12, 2.401, 9.367], [4.578, 7.365, 8.366], [5.369, 8.294, 6.098], [9.338, 4.465, 5.618], [6.753, 8.254, 11.979], [8.583, 6.984, 5.707], [2.973, 9.179, 6.839], [0.414, 2.258, 10.542], [1.333, 9.26, 6.796], [5.412, 1.902, 8.013], [0.726, 1.669, 13.144], [9.041, 8.372, 6.364], [4.039, 9.108, 17.392], [1.845, 1.586, 6.695], [10.07, 6.824, 12.123], [5.596, 4.886, 7.739], [3.099, 9.99, 11.003], [5.928, 10.033, 9.658], [3.397, 1.702, 6.285], [10.526, 9.48, 12.928], [3.217, 5.222, 8.478], [0.969, 8.95, 8.353], [6.674, 5.241, 5.478], [6.622, 8.115, 23.695], [4.138, 5.869, 15.739], [10.579, 6.376, 24.068], [0.162, 5.196, 18.516], [8.218, 7.654, 16.77], [5.205, 10.693, 15.634], [2.52, 9.872, 24.116], [5.325, 9.864, 24.065], [2.839, 4.617, 22.292], [0.12, 4.628, 22.105], [1.067, 0.672, 18.135], [2.829, 4.411, 18.162], [2.521, 6.367, 24.109], [8.095, 1.118, 22.304], [6.621, 1.115, 23.692], [7.767, 9.869, 24.121], [7.874, 1.028, 19.383], [0.126, 1.119, 22.108], [6.046, 0.422, 18.053], [10.571, 2.88, 24.059], [2.845, 1.117, 22.3], [9.38, 8.278, 18.194], [5.376, 8.109, 22.106], [8.098, 8.122, 22.31], [0.441, 1.084, 20.13], [1.356, 9.789, 20.364], [6.704, 10.445, 20.341], [5.368, 4.614, 22.099], [2.515, 2.871, 24.11], [8.901, 0.738, 17.565], [5.074, 1.101, 19.973], [9.364, 10.324, 20.222], [2.748, 9.84, 18.864], [0.128, 8.133, 22.116], [1.419, 8.45, 18.103], [8.092, 4.623, 22.298], [3.959, 6.366, 22.582], [7.762, 2.869, 24.11], [9.21, 6.372, 22.594], [1.371, 4.621, 23.688], [2.267, 2.562, 17.736], [5.374, 1.111, 22.104], [9.004, 5.768, 16.394], [5.324, 6.36, 24.06], [0.24, 7.957, 19.933], [9.257, 2.583, 20.404], [9.102, 4.555, 19.738], [7.452, 3.513, 13.64], [5.32, 2.867, 24.057], [9.46, 6.434, 20.495], [6.398, 4.34, 15.282], [1.377, 8.122, 23.698], [1.372, 1.121, 23.693], [3.99, 9.919, 20.404], [3.961, 9.868, 22.587], [7.767, 6.365, 24.119], [9.205, 2.872, 22.585], [3.528, 1.192, 18.532], [10.577, 9.88, 24.079], [3.956, 2.868, 22.58], [1.614, 6.637, 20.155], [8.981, 2.42, 12.442], [4.077, 5.785, 20.33], [5.56, 4.459, 19.908], [9.026, 8.931, 15.645], [6.617, 4.616, 23.687], [10.484, 9.712, 16.937], [9.214, 9.872, 22.599], [2.846, 8.12, 22.303], [2.331, 4.835, 20.018], [4.094, 2.992, 20.479], [7.347, 5.219, 19.647], [5.566, 5.026, 17.874], [8.469, 2.524, 15.26], [8.928, 3.309, 17.838], [8.968, 0.614, 13.761], [3.211, 8.376, 14.15], [5.452, 8.732, 12.816], [4.193, 1.636, 15.506], [6.46, 8.534, 16.79], [1.172, 5.966, 16.156], [3.102, 8.442, 11.514], [8.172, 8.8, 12.585], [1.392, 2.867, 19.62], [2.727, 7.624, 16.188], [1.778, 10.434, 13.963], [0.551, 3.253, 16.548], [6.536, 2.58, 19.657], [4.349, 10.205, 9.992], [1.293, 9.128, 15.632], [5.088, 1.808, 12.105], [5.084, 4.645, 16.328], [3.372, 0.376, 12.331], [9.427, 2.172, 16.608], [10.512, 5.029, 16.826], [10.337, 0.842, 15.574]]}, "notes_on_the_results": {"known_limit": "Where our DFT code holds a lanthanide's 4f shell in the core, it uses pslibrary's PAW files with an added f projector. That projector was set by agreement with VASP, so a repeat in VASP isn't wholly independent. "}, "run_times": ["melt and quench of 2 cells with the learned potential PET-MAD, 64 runs (168 atoms): 2,543 to 5,725 s each on 4 vCPUs (AMD EPYC, Intel Xeon).", "r²SCAN relaxation in our DFT code, 128 runs (168 atoms): 115 to 1,198 s each on 16 vCPUs (AMD EPYC, Intel Xeon).", "HSE06 single point in our DFT code, 4 runs (168 atoms): 693 to 1,513 s each on 16 vCPUs (AMD EPYC, Intel Xeon)."]}